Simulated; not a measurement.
{"formula": "KMnCl3·2H2O", "space_group": "P-1", "property": "band gap and magnetic moments under pressure", "method": {"name": "r²SCAN+U (U = 1.7 eV on Mn), from cells of slightly less and more volume with the shape and atoms relaxed, at 0 K", "program": "dft", "known_error": "In our tests of r²SCAN on nine mostly stiff crystals without moments, the gap's dE/d ln V was on average 1.0 eV from the measured one and its dE/dP 7 meV per GPa, though a soft crystal's error per GPa can be many times that, and those tests say nothing of a magnet's slopes."}, "notes": ["The remaining notes are on the crystal's structure and ground state.", "In our tests on five chlorides and bromides, the gap in r²SCAN with a U was up to 1.5 eV too narrow.", "r²SCAN+U can choose the wrong magnetic order, or give one to a crystal that really has none."], "caution": "The crystal's structure or ground state is in some doubt; see the notes after the results.", "values": {"gap_slope_with_pressure_meV_per_GPa": 103, "gap_slope_with_log_volume_eV": -1.95, "least_direct_gap_slope_with_log_volume_eV": -1.86, "log_moment_slope_with_log_volume": 0.0, "hydrostatic_bulk_modulus_GPa": 18.9}, "structure": {"cell": {"a": 6.412, "b": 6.916, "c": 9.269, "alpha": 69.12, "beta": 88.93, "gamma": 67.57}, "sites": [["K", "2i", 0.0824, 0.1414, 0.1967], ["Mn", "2i", 0.3792, 0.4673, 0.3248], ["O", "2i", 0.267, 0.2149, 0.4808], ["O", "2i", 0.4691, 0.7384, 0.166], ["H", "2i", 0.1056, 0.2653, 0.4927], ["H", "2i", 0.3452, 0.0938, 0.5805], ["H", "2i", 0.3753, 0.2775, 0.8131], ["H", "2i", 0.4537, 0.7529, 0.0573], ["Cl", "2i", 0.0027, 0.3442, 0.8341], ["Cl", "2i", 0.243, 0.7037, 0.4978], ["Cl", "2i", 0.4404, 0.7993, 0.812]], "relaxed_in": "r²SCAN+U (U = 1.7 eV on Mn)", "starting_structure": "a measured one from the Crystallography Open Database"}, "ground_state": {"method": "r²SCAN+U", "program": "dft", "energy_above_hull_meV_per_atom": 0, "band_gap_eV": 4.32, "magnetic_order": "ferromagnetic", "kind_of_order_is_decided_in_this_method": false}, "notes_on_the_results": {"notes": ["With 2% less and more volume (steps of 0.02 in ln V), and the shape and atoms relaxed, in the same magnetic order, the pressure changes by +0.40 and −0.35 GPa, which is a bulk modulus of 18.9 GPa. Each 1% of volume changes a by 0.16%, b by 0.42% and c by 0.31%, and the angles too.", "The r²SCAN+U gap changes by +39 meV when squeezed and by −38 meV when stretched, so dE/d ln V is −1.95 eV and dE/dP is 103.2 meV per GPa.", "The least direct gap changes by +37 meV when squeezed and by −37 meV when stretched, so its dE/d ln V is −1.86 eV and its dE/dP is 98.7 meV per GPa.", "The integral of the spin density's size, which is 0.46 μB per atom, changes by 0.00% when squeezed and by 0.00% when stretched, so d ln m/d ln V is 0.00. The net moment doesn't change.", "The remaining notes are on the crystal's structure and ground state.", "The magnetic order is undecided, since the lowest states are too close to rank with confidence.", "The gap depends on the order: in r²SCAN+U and on the same k-points, another state, with opposed spins and no net moment, has a gap that is 0.22 eV wider."]}, "run_times": {"this_property": ["r²SCAN+U relaxation in a fixed cell, 11 runs (22 atoms, 120 k-points, spin-polarised): from 29 s (2 steps) to 72 s (5 steps) on 16 vCPUs (AMD EPYC), summing to 9.2 min.", "r²SCAN+U single point with band energies, 3 runs (22 atoms, 120 k-points, spin-polarised): from 30 s to 36 s (both of those: bands at 76 k-points) on 16 vCPUs (AMD EPYC), summing to 97 s.", "Together these used 2.9 vCPU-hours."]}}